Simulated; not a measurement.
{"formula": "VTe4", "space_group": "P4/mcc", "property": "surface energy and band edges", "of": {"face": "(1 1 0)", "termination": "Te, with Te at 1.27 Å and V at 2.07 Å beneath it as cut"}, "method": {"name": "r²SCAN+rVV10 on a slab, with HSE06 for the band edges that are marked so", "program": "dft", "known_error": "Magnets with a gap are untested, and on ten faces of other crystals ionisation energies were on average 0.8 eV too low in r²SCAN and 0.4 eV off in HSE06, and up to 1.7 and 1.1 too low."}, "notes": ["Those differ slightly, which adds to the error of any difference between the runs, and can by itself fail a check.", "The slab was started in the crystal's magnetic order, and no other was tried at the face.", "The moments are sizes, for each element's outermost atoms, however deep those lie. Each is within a sphere whose radius is about 0.4 of its atom's shortest bond, so a change in that bond at the face changes the value by that alone.", "The cut breaks 6.2 Te–Te (2.95 Å) bonds per nm², for the two new faces together.", "The slab's atoms weren't shaken in DFT, so any distortion that orders the orbitals at the face may have been missed. In our tests with a U on six faces whose ions have a choice of orbitals, shaking lowered two surface energies, by 12 and 23%.", "The slab is bare and stoichiometric. A learned potential (PET-OMat) chose its cut and starting positions, from which r²SCAN+rVV10 relaxed it, with its middle held. A reconstruction may have been missed.", "The values leave out spin–orbit coupling.", "The remaining notes are on the crystal's structure and ground state.", "r²SCAN+rVV10 can choose the wrong magnetic order, or give one to a crystal that really has none."], "caution": "The crystal's structure or ground state is in some doubt; see the notes after the results.", "structure": {"cell": {"a": 6.391, "c": 7.184}, "sites": [["V", "2a", 0, 0, 0.25], ["Te", "8m", 0.1408, 0.3173, 0]], "relaxed_in": "r²SCAN+rVV10", "starting_structure": "a calculated one, made by putting other elements into a structure from the Materials Project or the Crystallography Open Database and relaxing it with the learned potential PET-OMat", "slab": {"atoms": 60, "thickness_A": 27.1, "surface_cell": {"a": 7.18, "b": 9.04, "gamma": 90.0}}}, "values": {"surface_energy_J_per_m2": 0.28, "ionisation_energy_eV": 4.54, "electron_affinity_eV": 4.29, "ionisation_energy_hse06_eV": 4.57, "electron_affinity_hse06_eV": 4.32, "gap_at_face_eV": 0.25, "tensile_surface_stress_averaged_over_directions_N_per_m": 0.0, "outer_atoms_move_out_from_slab_middle_A": {"Te": -0.1}, "moment_within_spheres_of_topmost_atoms_μB": {"V": 1.8}, "their_moment_within_spheres_in_the_crystal_μB": {"V": 1.83}}, "ground_state": {"method": "r²SCAN+rVV10", "program": "dft", "energy_above_hull_meV_per_atom": 86, "magnetic_order": "antiferromagnetic"}, "notes_on_the_results": {"notes": ["The remaining notes are on the crystal's structure and ground state.", "Learned potentials relaxed some other structures of this formula and put them higher, and DFT didn't calculate them, so one may still be lower.", "Calculated moments can open a gap as narrow as this crystal's in one that is really a metal, as r²SCAN's do in TaSe₂, though a real gap may also be wider."]}, "run_times": {"this_property": ["The learned potential PET-OMat, first guess at the structure, which DFT may not use (20 atoms): 8 s on 4 vCPUs (AMD EPYC).", "The learned potential PET-OMat, screening and relaxations of candidate slabs, 4 runs: from 57 s (at most 96 atoms, 1 face) to 4.6 min (at most 96 atoms, 11 faces) on 16 vCPUs (AMD EPYC), summing to 8.2 min.", "r²SCAN+rVV10 relaxation in a fixed cell, 7 runs (spin-polarised, cell with vacuum): from 70 s (40 atoms, 8 k-points, 8 steps) to 3.9 min (100 atoms, 4 k-points, 6 steps) on 16 vCPUs (AMD EPYC), summing to 15 min.", "r²SCAN+rVV10 single point, 12 runs (spin-polarised): from 13 s (20 atoms, 4×4×4 k-mesh) to 4.8 min (100 atoms, 9 k-points, cell with vacuum) on 16 vCPUs (AMD EPYC), summing to 19 min.", "r²SCAN+rVV10 single point with band energies, 5 runs (spin-polarised): from 9 s (20 atoms, 3×3×3 k-mesh, bands at 1 k-point) to 9.4 min (100 atoms, 9 k-points, bands at 14 k-points, cell with vacuum) on 16 vCPUs (AMD EPYC), summing to 17 min.", "HSE06 single point with band energies, 3 runs (20 atoms, 3×3×3 k-mesh, spin-polarised): from 51 s (bands at 5 k-points) to 3.0 min (bands at 26 k-points) on 32 vCPUs (AMD EPYC), summing to 6.3 min.", "PBEsol+U single point, 6 runs (20 atoms, 4 k-points, spin-polarised): 6 to 18 s each on 4 vCPUs, summing to 61 s.", "PBEsol+U search for the lowest filling of the orbitals (20 atoms, 4 k-points, spin-polarised, light settings): 42 s on 4 vCPUs (Intel Xeon 6975P-C).", "HSE06 single point with band energies (20 atoms, 3×3×3 k-mesh, bands at 5 k-points, spin-polarised): 7.0 min on 32 vCPUs (AMD EPYC).", "HSE06 single point, 3 runs (spin-polarised, cell with vacuum): from 6.8 min (40 atoms, 6 k-points) to 12 min (60 atoms, 4 k-points) on 16 vCPUs (AMD EPYC), summing to 30 min.", "Together these used 31 vCPU-hours.", "These runs were for 3 cuts of its faces together."]}}